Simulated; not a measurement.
{"formula": "MgCdTe2", "space_group": "P-4m2", "property": "shifts of the vibrations at Γ with pressure", "method": {"name": "harmonic modes at Γ, from force constants by displacements in r²SCAN+rVV10, in cells with 2% less and more volume, with the shape and atoms relaxed", "program": "The DFT code, with our own scripts for the modes and their slopes", "known_error": "In our tests on 14 insulators without moments, half of 62 measured slopes, all under 10 cm⁻¹ per GPa, were met within 0.4, and nine in ten within 1.1."}, "notes": ["A Grüneisen parameter is −d ln ν/d ln V, and a slope is that times the frequency over the bulk modulus, both at zero pressure and 0 K.", "Under 50 cm⁻¹ neither a Grüneisen parameter nor a slope counts as a value, since a small error in the forces can change them much.", "In our tests, two codes' Grüneisen parameters differed by up to 0.15 for lines above 170 cm⁻¹, and mostly by up to 0.4 for those from 90 to 150, and none under 90 was compared. For a line near 90 cm⁻¹ that pressure softens fast, they were −5.9 and −4.4.", "Polar modes are taken at their transverse frequencies.", "The values leave out spin–orbit coupling.", "The remaining notes are on the crystal's structure and ground state.", "The gap in r²SCAN+rVV10 is typically 20 to 30% too narrow, by our tests.", "With spin–orbit coupling a gap in r²SCAN+rVV10 is usually too narrow, so it needn't be nearer the real one than the gap without."], "structure": {"cell": {"a": 4.589, "c": 6.454}, "sites": [["Mg", "1a", 0, 0, 0], ["Cd", "1c", 0.5, 0.5, 0.5], ["Te", "2g", 0, 0.5, 0.2445]], "relaxed_in": "r²SCAN+rVV10", "starting_structure": "a calculated one from the Materials Project"}, "values": {"highest_mode_slope_cm-1_per_GPa": 8.0, "highest_mode_gruneisen_parameter": 1.25, "least_gruneisen_parameter_of_modes_from_50_cm-1": 1.25, "modes": [{"frequency_cm-1": 43, "symmetry": "E", "allowed_in": "Raman and infrared", "gruneisen_parameter": null, "slope_cm-1_per_GPa": null, "kinetic_energy_and_motion": "Te 63%, Cd 27%"}, {"frequency_cm-1": 126, "symmetry": "A1", "allowed_in": "Raman", "gruneisen_parameter": 1.3, "slope_cm-1_per_GPa": 4.0, "kinetic_energy_and_motion": "Te 100%"}, {"frequency_cm-1": 137, "symmetry": "B2", "allowed_in": "Raman and infrared", "gruneisen_parameter": 1.4, "slope_cm-1_per_GPa": 4.9, "kinetic_energy_and_motion": "Cd 70%, Te 29%; stretches Cd–Te"}, {"frequency_cm-1": 142, "symmetry": "E", "allowed_in": "Raman and infrared", "gruneisen_parameter": 1.8, "slope_cm-1_per_GPa": 6.4, "kinetic_energy_and_motion": "Te 55%, Cd 45%; stretches Cd–Te"}, {"frequency_cm-1": 245, "symmetry": "E", "allowed_in": "Raman and infrared", "gruneisen_parameter": 1.83, "slope_cm-1_per_GPa": 11.0, "kinetic_energy_and_motion": "Mg 83%, Te 17%; stretches Mg–Te"}, {"frequency_cm-1": 260, "symmetry": "B2", "allowed_in": "Raman and infrared", "gruneisen_parameter": 1.25, "slope_cm-1_per_GPa": 8.0, "kinetic_energy_and_motion": "Mg 94%; stretches Mg–Te"}], "bulk_modulus_GPa": 40, "percent_change_of_axes_for_1_percent_of_volume": {"a": 0.32, "c": 0.35}}, "ground_state": {"method": "r²SCAN+rVV10", "program": "dft", "energy_above_hull_meV_per_atom": 3, "magnetic_order": "none"}, "notes_on_the_results": {"notes": ["A separate calculation of its harmonic spectrum, by frozen waves, found no imaginary mode at its own wavevectors."]}, "run_times": {"this_property": ["r²SCAN+rVV10 relaxation in a fixed cell, 5 runs (4 atoms, 256 k-points): from 6 s (1 step) to 11 s (3 steps) on 4 vCPUs (AMD EPYC), summing to 42 s.", "r²SCAN+rVV10 finite-difference Γ-point phonons with their ground state, 2 runs (4 atoms, 108 k-points): 65 to 66 s each on 4 vCPUs (Intel Xeon).", "r²SCAN+rVV10 finite-difference Γ-point phonons with their ground state (4 atoms, 108 k-points): 36 s on 4 vCPUs (AMD EPYC).", "Together these used 14 vCPU-minutes."]}}